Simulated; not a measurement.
{"formula": "UPu2F8", "space_group": "C2/m", "property": "magnetic ground state among collinear orders", "method": {"name": "r²SCAN+U (U = 1 eV on uranium)", "program": "dft", "known_error": "On oxides and halides of Ce and uranium we have tested it on only two measured magnets, which are too few to give its error."}, "notes": ["The moments are spins alone, and a site's is that within a sphere whose radius is about 0.4 of its atom's shortest bond.", "The values with spin–orbit coupling rest on a further run, with no atom moved and the spins started along c. All the others leave it out. A small change in an actinide's spin doesn't show that the coupling matters little.", "A partly filled 5f shell has several states in r²SCAN, and a calculation can end in one that is up to 0.1 eV per atom above the lowest, with another gap and another ranking of the magnetic orders. In our tests, r²SCAN's volumes for metals with moments on plutonium ran from 6% too small to 10% too large.", "The moments on uranium and plutonium are the spins alone, without the orbital moment, which opposes the spin and is usually as large or larger. The real moments on uranium and plutonium, and their order, may be quite different, and in many such metals they vanish. With five 5f electrons plutonium's real moment is about 1 μB at most, and with six it is zero, so a larger spin here doesn't mean a larger real moment."], "caution": "Some of these results are doubtful; see the notes after them.", "structure": {"cell": {"a": 13.588, "b": 4.139, "c": 7.243, "beta": 100.47}, "sites": [["U", "2a", 0, 0, 0], ["Pu", "4i", 0.24, 0, 0.7398], ["F", "4i", 0.0681, 0, 0.7316], ["F", "4i", 0.1939, 0, 0.0677], ["F", "4i", 0.2931, 0, 0.4331], ["F", "4i", 0.4218, 0, 0.8612]], "relaxed_in": "r²SCAN+U (U = 1 eV on uranium)", "starting_structure": "a calculated one from the Alexandria database"}, "values": {"magnetic_order": "antiferromagnetic", "kind_of_order_is_decided_in_this_method": false, "net_moment_μB_per_formula_unit": 0.0, "site_moments_μB": {"U": [2.47, -2.47], "Pu": [4.76, -4.76]}, "with_spin_orbit": {"sizes_of_spin_moments_μB": {"U": 2.38, "Pu": 4.6}}, "without_it_on_the_same_k_points": {"sizes_of_spin_moments_μB": {"U": 2.47, "Pu": 4.76}}, "list_of_orders": [{"order": "parallel spins", "energy_meV_per_magnetic_atom": 0}, {"order": "spins opposed in none of the Pu–Pu pairs at 4.06 Å, none at 4.10 Å and half of the Pu–U pairs at 4.11 Å", "energy_meV_per_magnetic_atom": 0.8}, {"order": "spins opposed in all of the Pu–Pu pairs at 4.06 Å, none at 4.10 Å and half of the Pu–U pairs at 4.11 Å", "energy_meV_per_magnetic_atom": 2.8}, {"order": "Pu opposed to U (spins opposed in none of the Pu–Pu pairs at 4.06 Å, none at 4.10 Å and all of the Pu–U pairs at 4.11 Å)", "energy_meV_per_magnetic_atom": 4.7}, {"order": "the ground state's order (spins opposed in all of the Pu–Pu pairs at 4.06 Å, none at 4.10 Å and none of the Pu–U pairs at 4.11 Å)", "energy_meV_per_magnetic_atom": 5.9}]}, "ground_state": {"method": "r²SCAN+U", "program": "dft", "energy_above_hull_meV_per_atom": 127}, "notes_on_the_results": {"notes": ["By their coarse meshes of k-points, the list's energies can be several meV off.", "The lowest calculated mixture of competing phases rests on the fitted energy of U, with which that metal's compounds can be off by 1 eV for each of its atoms. Alloys and other metal-rich compounds of U are left out in r²SCAN+U, and one of them might lower the mixture.", "The magnetic order is undecided, since the lowest states are too close to rank with confidence. One of them has a net moment of 14.0 μB per formula unit, and the values are for another. Spins are parallel out to 4.05 Å, and opposed in all of the Pu–Pu pairs at 4.10 Å and in none at 4.14 Å. The spins form (001) layers 1.9 to 3.4 Å apart, three up and three down.", "This is the lowest state found from 15 collinear starts. The list's distances and energies, per U or Pu atom, are from rougher runs with fewer k-points, on the structure relaxed from parallel spins. With the two compared states relaxed and with the full k-points, this state lies 1.8 meV per U or Pu atom below parallel spins. The list leaves out further states, from +3.0 up.", "The electrons with a U may settle in several states, and this is the lowest that a search found in this cell.", "The ground state's Fermi level lies less than 0.1 eV above a gap of about 0.4 eV, with 2 electrons between them for every 22 atoms, and less than 0.1 eV below a gap of about 0.4 eV, with 2 holes between them for every 22 atoms. DFT can miss strong correlation in the 5f bands of plutonium, so the real states at the Fermi level may be quite different.", "The crystal comes out as a metal with its U, which suits insulators: a U favours moments, and an order of charges or orbitals that would open a gap can be missed."]}}